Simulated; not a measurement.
{"formula": "Cu2GeO4", "space_group": "I4_1/amd", "property": "electronic permittivity and Born charges", "method": {"name": "HSE06 perturbation theory, with the ions held, on the structure from r²SCAN, in its magnetic order and averaged over that order's domains", "program": "dft", "known_error": "In our tests of HSE06 on 15 magnetic insulators, beside four in which it gave no value or didn't finish, the electronic permittivity was typically 6% from the measured one, and no crystal's mean error was much over 10%, except in two compounds of Eu, whose values were 20 and 51% too high."}, "notes": ["The indices and the reflectance, at normal incidence, hold well below the gap and above the vibrations, and the polarisability is by Clausius and Mossotti's relation. A single permittivity is a mean over directions, and the single index and the reflectance follow from the mean electronic permittivity. The principal indices are listed lowest first, and the birefringence is their spread.", "Tensors have x along a and y in the plane of a and b, and a Born tensor is that of the atom at its site's listed position, with a row for each direction of the field.", "The structure's stability wasn't tested in HSE06.", "The remaining notes are on the crystal's structure and ground state.", "r²SCAN can choose the wrong magnetic order, or give one to a crystal that really has none."], "caution": "The crystal's structure or ground state is in some doubt; see the notes after the results.", "values": {"electronic_permittivity": 4.09, "refractive_index": 2.02, "principal_refractive_indices": [1.876, 2.091, 2.091], "birefringence": 0.215, "reflectance_below_the_gap": 0.114, "electronic_polarisability_Å3_per_formula_unit": 9.17, "electronic_permittivity_tensor": [[4.37, 0, 0], [0, 4.37, 0], [0, 0, 3.52]], "born_charges_e": [{"site": "Cu", "mean": 2.04, "tensor": [[2.31, 0, 0], [0, 2.26, 0.25], [0, 0.41, 1.54]]}, {"site": "Ge", "mean": 3.71, "tensor": [[3.85, 0, 0], [0, 3.85, 0], [0, 0, 3.45]]}, {"site": "O", "mean": -1.95, "tensor": [[-1.73, 0, 0], [0, -2.48, -0.63], [0, -0.59, -1.63]]}]}, "structure": {"origin_choice": 2, "cell": {"a": 5.556, "c": 9.809}, "sites": [["Cu", "8c", 0, 0, 0], ["Ge", "4b", 0, 0.25, 0.375], ["O", "16h", 0, 0.0094, 0.73]], "relaxed_in": "r²SCAN", "starting_structure": "a calculated one from the Materials Project"}, "ground_state": {"method": "r²SCAN", "program": "dft", "energy_above_hull_meV_per_atom": 42, "magnetic_order": "antiferromagnetic"}, "notes_on_the_results": {"notes": ["The remaining notes are on the crystal's structure and ground state.", "Without a U, the gap in r²SCAN of a compound with moments on an open d shell can be several times too narrow."]}, "run_times": {"this_property": ["HSE06 single point (28 atoms, 16 k-points, spin-polarised): 2.3 min on 16 vCPUs (AMD EPYC).", "HSE06 DFPT permittivity and Born charges with their ground state (28 atoms, 16 k-points, spin-polarised): 15 min on 16 vCPUs (AMD EPYC).", "Together these used 4.6 vCPU-hours."]}}